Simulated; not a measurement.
{"formula": "Ti2NbMo3", "space_group": "Imma", "property": "Bader charges", "method": {"name": "r²SCAN, with Bader's analysis of the density", "program": "our DFT code", "known_error": "In our tests on over 100 crystals, our DFT code's and VASP's mean charges of an element differed by 0.01 e in the median, and by about 0.3 e at most, in perchlorates, where our DFT code's match a calculation with all the electrons."}, "notes": ["Sites are numbered by element in the order of the structure's list, and are given only where an element's atoms differ by 0.05 e or more.", "A Bader charge is not an oxidation state: in a salt it's usually smaller, and in an alloy it also counts how the atoms share the space.", "Our own script averages the atoms' charges, and gives any maximum of the density on a bond between two like atoms of a non-metal or metalloid to those atoms.", "Electrons between the atoms, as in an electride, count as an atom's unless the density has a maximum there."], "values": {"mean_charges_e": {"Ti": 1.12, "Nb": 0.44, "Mo": -0.89}, "charges_of_unlike_sites_e": {"Mo1": -0.94, "Mo2": -0.87}, "mean_basin_volumes_Å3": {"Ti": 10.5, "Nb": 15.2, "Mo": 20.0}}, "structure": {"cell": {"a": 4.486, "b": 6.376, "c": 13.459}, "sites": [["Ti", "4e", 0, 0.25, 0.1671], ["Ti", "4e", 0, 0.25, 0.4964], ["Nb", "4e", 0, 0.25, 0.836], ["Mo", "4a", 0, 0, 0], ["Mo", "8h", 0, 0.0021, 0.6673]], "relaxed_in": "r²SCAN", "starting_structure": "a calculated one from the Alexandria database"}, "ground_state": {"method": "r²SCAN", "program": "our DFT code", "energy_above_hull_meV_per_atom": 73, "magnetic_order": "none"}, "notes_on_the_results": {"notes": ["The remaining notes are on the crystal's structure and ground state.", "The crystal's relaxation began in space group C2/c with 12 atoms in the primitive cell, and ended within 0.03 Å of the higher symmetry of space group Imma."]}, "run_times": {"this_property": ["Our DFT code, r²SCAN single point with Bader charges (12 atoms, 539 k-points): 35 s on 16 vCPUs (Intel Xeon)."]}}